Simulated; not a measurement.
{"formula": "NiCuZn2", "space_group": "Fm-3m", "property": "optical response and colour of a metal", "method": {"name": "r²SCAN", "program": "dft", "known_error": "In our tests on 21 metals, its reflectance near 633 nm missed the measured one by 4 percentage points in the median, but by 19 to 28 in copper, TiN and AuAl₂, and in an earlier test by 38 in VN."}, "notes": ["The spectrum is that of independent particles, without local fields or spin–orbit coupling. The free electrons' damping isn't calculated, but taken as 0.1 eV. The transitions between bands are smeared by 0.1 eV, and their lifetimes, which would smooth peaks and dips, are left out.", "A reflectance is a flat surface's at normal incidence, and the colour is that of its mirror reflection in daylight. They and ε are means over polarisations. The film is free-standing and has that mean ε, and the sunlight is AM1.5G. The sphere is far smaller than the wavelength, and a value for a range is a mean over photon energy. The dip is the lowest clear local minimum from 390 to 750 nm, and its place is only rough.", "r²SCAN puts the filled d bands of Cu too high, so any transitions from them begin too low, in a true metal by some tenths of an eV.", "The lowest plasmon is taken as the first energy at which ε₁ rises through zero with an ε₂ under 2, or under 5 if that zero is sharp. The strongest peak of energy loss can lie far higher. Over 8 eV ε₁ often grazes zero, so the plasmon can be many eV wide, and another zero could have counted. Its energy hasn't been tested against measurement."], "values": {"unscreened_plasma_energy_of_free_electrons_eV": 8.15, "lowest_plasmon_eV": 13.66, "interband_onset_eV": null, "reflectance_percent": {"450 nm": 51, "550 nm": 43, "633 nm": 67, "650 nm": 69}, "permittivity_at_633_nm": {"ε1": -7.9, "ε2": 7.0}, "dip_in_reflectance": {"wavelength_nm": 540, "reflectance_percent": 43}, "interband_ε2": {"0.5 eV": 13, "0.75 eV": 5.7, "1 eV": 2.7, "1.25 eV": 4.0, "1.5 eV": 7.8, "2 eV": 6.0, "3 eV": 8.5, "5 eV": 6.0}, "plasmonic_quality_−ε1/ε2_at_633_nm": 1.1, "colour_CIELAB": {"L*": 75, "a*": 14, "b*": -1, "C*": 14}, "sunlight_absorbed_by_an_opaque_piece_percent": 28, "daylight_through_a_10_nm_film_percent": 44, "absorption_of_a_small_sphere_in_water_um2_per_um3": {"400 to 700 nm": 26, "700 to 1350 nm": 3.7}, "mean_interband_ε2_from_800_to_2500_nm": 5.5}, "structure": {"cell": {"a": 5.767}, "sites": [["Ni", "4a", 0, 0, 0], ["Cu", "4b", 0.5, 0.5, 0.5], ["Zn", "8c", 0.25, 0.25, 0.25]], "relaxed_in": "r²SCAN", "starting_structure": "a calculated one from the Open Quantum Materials Database"}, "ground_state": {"method": "r²SCAN", "program": "dft", "energy_above_hull_meV_per_atom": 13, "magnetic_order": "none"}, "notes_on_the_results": {"notes": ["The mean ε₁ first rises through zero at 3.25 eV, but with an ε₂ of 7.6 that is too damped to count as a plasmon. The lowest zero that is sharp, or has little loss, is the plasmon at 13.66 eV.", "Up to 8 eV, the mean ε₂ of the transitions between bands has local peaks of 8.1 at 1.6 eV, 12 at 2.6 eV, 11 at 3.9 eV and 8.7 at 5.5 eV. It is already over 1 at 0.3 eV, the lowest energy that is looked at, so no onset is given. A clear window, in which it stays under 1 just above the plasmon, is looked for only where the plasmon lies under 5 eV.", "Between 0.5 and 5 eV, a small sphere of it in water absorbs with its most prominent peak at 4.69 eV, where its cross-section for each volume is 74 μm² per μm³ and ε is −1.5 + 6.1i. The sphere's plasmon needs ε₁ near −3.5 and a small ε₂."]}, "run_times": {"this_property": ["r²SCAN single point with independent-particle optics (4 atoms, 11×11×11 k-mesh, 54 bands, k·p interpolation between the k-points): 38 s on 4 vCPUs (Intel Xeon)."]}}